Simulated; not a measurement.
{"series": "On LaF₃(0001), Al(CH₃)₃ hands one CH₃ after another to one La atom", "what_changes": "the number that the atom has already", "about": "These values are gathered from the members' own records, and the series may have further members that aren't given here. A pair of members is compared in the methods that have both. The methods disagree on it if two put it in opposite orders, each by more than any stated margin, and it's otherwise too close to tell if one is within that margin. Signs are counted likewise. A percentage is null where the mean size is within the margin. Agreement between methods doesn't show that they're right.", "quantities": [{"quantity": "the barrier from the lowest earlier minimum on the surface to the saddle, in eV", "methods_and_checks": ["A model of a step in thermal atomic layer etching. Materials and reagents are varied systematically, so this pair needn't be a known or workable etch. A star marks what is bound to the surface. Each gas is the one written molecule, though some would condense or form dimers, as those of Al and Ga do strongly. Plane-wave PAW DFT on slabs in the DFT code, with no zero-point terms. A learned potential proposed the structures, r²SCAN+rVV10 converged them, and any other method is a single point on those. This sort missed our check against the temperatures at which chlorosilanes begin to exchange Cl for F on fluoride powders, which tests only an order. Over 14 cases, the path's highest point over the free reagent in r²SCAN+rVV10 put 16 of 22 like pairs (73%) in the measured order, where the mark was 75% and chance gives 50%. No other reagent or sort of surface was tested. Si(CH₃)₄, which doesn't react, lay above SiCl₄ on 5 of the 5 fluorides that have both values, where the mark was 5 of 6. No single step's measured barrier was found. RPBE has no dispersion term, so can put a state that dispersion binds, as it does a large adsorbed molecule, far too high. The methods' agreement is therefore also counted without it. A search with twice the effort and another seed led DFT to a highest saddle or a product over 0.1 eV lower in 8 of 28 repeated cases (by up to 1.19 eV), and to another sort of outcome in 3. On bare oxides alone, it found a lower one in 4 of 7. "], "members": [{"member": "0", "note": "F* + Al(CH₃)₃ → CH₃* + AlF(CH₃)₂. Al goes to a bridging F that isn't bonded to that La atom. The Al–F bond is already made at the path's start, and its forming may have a barrier. In r²SCAN+rVV10 this path's own products lie 0.8 eV above the saddle. Once the gas had left, the ligand moved to another atom.", "r²SCAN+rVV10": 1.63, "HSE06-D3(BJ)": 1.64, "rev-vdW-DF2": 1.54, "RPBE": 1.5, "ωB97M-V": 1.65}, {"member": "1", "note": "F* + Al(CH₃)₃ → CH₃* + AlF(CH₃)₂. Al goes to a bridging F that isn't bonded to that La atom. The Al–F bond is already made at the path's start, and its forming may have a barrier. In r²SCAN+rVV10 this path's own products lie 0.7 eV above the saddle. Once the gas had left, the ligand moved to another atom.", "r²SCAN+rVV10": 1.67, "HSE06-D3(BJ)": 1.69, "rev-vdW-DF2": 1.59, "RPBE": 1.56, "ωB97M-V": 1.69}, {"member": "2", "note": "F* + Al(CH₃)₃ → CH₃* + AlF(CH₃)₂. Al goes to a bridging F that isn't bonded to that La atom. The Al–F bond is already made at the path's start, and its forming may have a barrier. In r²SCAN+rVV10 this path's own products lie 0.7 eV above the saddle. Once the gas had left, the ligand moved to another atom. The forms with several ligands are from one search alone. Its own record lists a doubt. It counts from the gas bound at another site.", "r²SCAN+rVV10": 1.76, "HSE06-D3(BJ)": 1.78, "rev-vdW-DF2": 1.68, "RPBE": 1.69, "ωB97M-V": 1.78}], "agreement": {"margin": 0.03, "all methods but RPBE": {"on_each_member's_sign": {"agree": 3, "disagree": 0}, "on_each_pair's_order": {"agree": 3, "disagree": 0}}, "all methods": {"on_each_member's_sign": {"agree": 3, "disagree": 0}, "on_each_pair's_order": {"agree": 3, "disagree": 0}}, "HSE06-D3(BJ) against r²SCAN+rVV10": {"on_each_member's_sign": {"agree": 3, "disagree": 0}, "on_each_pair's_order": {"agree": 3, "disagree": 0}, "mean_difference": 0.0167, "mean_absolute_difference_as_percent_of_the_mean_size": 1.0, "mean_absolute_difference_in_changes_between_members_as_percent_of_their_mean_size": 7.7}, "rev-vdW-DF2 against r²SCAN+rVV10": {"on_each_member's_sign": {"agree": 3, "disagree": 0}, "on_each_pair's_order": {"agree": 3, "disagree": 0}, "mean_difference": -0.0833, "mean_absolute_difference_as_percent_of_the_mean_size": 4.9, "mean_absolute_difference_in_changes_between_members_as_percent_of_their_mean_size": 7.7}, "ωB97M-V against r²SCAN+rVV10": {"on_each_member's_sign": {"agree": 3, "disagree": 0}, "on_each_pair's_order": {"agree": 3, "disagree": 0}, "mean_difference": 0.02, "mean_absolute_difference_as_percent_of_the_mean_size": 1.2, "mean_absolute_difference_in_changes_between_members_as_percent_of_their_mean_size": 0.0}, "RPBE against r²SCAN+rVV10": {"on_each_member's_sign": {"agree": 3, "disagree": 0}, "on_each_pair's_order": {"agree": 3, "disagree": 0}, "mean_difference": -0.103, "mean_absolute_difference_as_percent_of_the_mean_size": 6.1, "mean_absolute_difference_in_changes_between_members_as_percent_of_their_mean_size": 46.2}}}, {"quantity": "the largest rise on the whole way from the reactants to the products, any desorption included, in eV", "methods_and_checks": ["A model of a step in thermal atomic layer etching. Materials and reagents are varied systematically, so this pair needn't be a known or workable etch. A star marks what is bound to the surface. Each gas is the one written molecule, though some would condense or form dimers, as those of Al and Ga do strongly. Plane-wave PAW DFT on slabs in the DFT code, with no zero-point terms. A learned potential proposed the structures, r²SCAN+rVV10 converged them, and any other method is a single point on those. This sort missed our check against the temperatures at which chlorosilanes begin to exchange Cl for F on fluoride powders, which tests only an order. Over 14 cases, the path's highest point over the free reagent in r²SCAN+rVV10 put 16 of 22 like pairs (73%) in the measured order, where the mark was 75% and chance gives 50%. No other reagent or sort of surface was tested. Si(CH₃)₄, which doesn't react, lay above SiCl₄ on 5 of the 5 fluorides that have both values, where the mark was 5 of 6. No single step's measured barrier was found. RPBE has no dispersion term, so can put a state that dispersion binds, as it does a large adsorbed molecule, far too high. The methods' agreement is therefore also counted without it. A search with twice the effort and another seed led DFT to a highest saddle or a product over 0.1 eV lower in 8 of 28 repeated cases (by up to 1.19 eV), and to another sort of outcome in 3. On bare oxides alone, it found a lower one in 4 of 7. "], "members": [{"member": "0", "note": "F* + Al(CH₃)₃ → CH₃* + AlF(CH₃)₂. Al goes to a bridging F that isn't bonded to that La atom. The Al–F bond is already made at the path's start, and its forming may have a barrier. In r²SCAN+rVV10 this path's own products lie 0.8 eV above the saddle. Once the gas had left, the ligand moved to another atom.", "r²SCAN+rVV10": 2.43, "HSE06-D3(BJ)": 2.44, "rev-vdW-DF2": 2.09, "RPBE": 1.5, "ωB97M-V": 2.41}, {"member": "1", "note": "F* + Al(CH₃)₃ → CH₃* + AlF(CH₃)₂. Al goes to a bridging F that isn't bonded to that La atom. The Al–F bond is already made at the path's start, and its forming may have a barrier. In r²SCAN+rVV10 this path's own products lie 0.7 eV above the saddle. Once the gas had left, the ligand moved to another atom.", "r²SCAN+rVV10": 2.37, "HSE06-D3(BJ)": 2.38, "rev-vdW-DF2": 2.01, "RPBE": 1.56, "ωB97M-V": 2.33}, {"member": "2", "note": "F* + Al(CH₃)₃ → CH₃* + AlF(CH₃)₂. Al goes to a bridging F that isn't bonded to that La atom. The Al–F bond is already made at the path's start, and its forming may have a barrier. In r²SCAN+rVV10 this path's own products lie 0.7 eV above the saddle. Once the gas had left, the ligand moved to another atom. The forms with several ligands are from one search alone. Its own record lists a doubt. It counts from the gas bound at another site.", "r²SCAN+rVV10": 2.45, "HSE06-D3(BJ)": 2.47, "rev-vdW-DF2": 2.11, "RPBE": 1.69, "ωB97M-V": 2.41}], "agreement": {"margin": 0.03, "all methods but RPBE": {"on_each_member's_sign": {"agree": 3, "disagree": 0}, "on_each_pair's_order": {"agree": 2, "disagree": 0, "too_close_to_tell": 1}}, "all methods": {"on_each_member's_sign": {"agree": 3, "disagree": 0}, "on_each_pair's_order": {"agree": 1, "disagree": 1, "too_close_to_tell": 1}}, "HSE06-D3(BJ) against r²SCAN+rVV10": {"on_each_member's_sign": {"agree": 3, "disagree": 0}, "on_each_pair's_order": {"agree": 2, "disagree": 0, "too_close_to_tell": 1}, "mean_difference": 0.0133, "mean_absolute_difference_as_percent_of_the_mean_size": 0.6, "mean_absolute_difference_in_changes_between_members_as_percent_of_their_mean_size": 12.5}, "rev-vdW-DF2 against r²SCAN+rVV10": {"on_each_member's_sign": {"agree": 3, "disagree": 0}, "on_each_pair's_order": {"agree": 2, "disagree": 0, "too_close_to_tell": 1}, "mean_difference": -0.347, "mean_absolute_difference_as_percent_of_the_mean_size": 14.3, "mean_absolute_difference_in_changes_between_members_as_percent_of_their_mean_size": 25.0}, "ωB97M-V against r²SCAN+rVV10": {"on_each_member's_sign": {"agree": 3, "disagree": 0}, "on_each_pair's_order": {"agree": 2, "disagree": 0, "too_close_to_tell": 1}, "mean_difference": -0.0333, "mean_absolute_difference_as_percent_of_the_mean_size": 1.4, "mean_absolute_difference_in_changes_between_members_as_percent_of_their_mean_size": 25.0}, "RPBE against r²SCAN+rVV10": {"on_each_member's_sign": {"agree": 3, "disagree": 0}, "on_each_pair's_order": {"agree": 1, "disagree": 1, "too_close_to_tell": 1}, "mean_difference": -0.833, "mean_absolute_difference_as_percent_of_the_mean_size": 34.5, "mean_absolute_difference_in_changes_between_members_as_percent_of_their_mean_size": 212.5}}}, {"quantity": "the saddle's energy from the gas, in eV", "methods_and_checks": ["A model of a step in thermal atomic layer etching. Materials and reagents are varied systematically, so this pair needn't be a known or workable etch. A star marks what is bound to the surface. Each gas is the one written molecule, though some would condense or form dimers, as those of Al and Ga do strongly. Plane-wave PAW DFT on slabs in the DFT code, with no zero-point terms. A learned potential proposed the structures, r²SCAN+rVV10 converged them, and any other method is a single point on those. This sort missed our check against the temperatures at which chlorosilanes begin to exchange Cl for F on fluoride powders, which tests only an order. Over 14 cases, the path's highest point over the free reagent in r²SCAN+rVV10 put 16 of 22 like pairs (73%) in the measured order, where the mark was 75% and chance gives 50%. No other reagent or sort of surface was tested. Si(CH₃)₄, which doesn't react, lay above SiCl₄ on 5 of the 5 fluorides that have both values, where the mark was 5 of 6. No single step's measured barrier was found. RPBE has no dispersion term, so can put a state that dispersion binds, as it does a large adsorbed molecule, far too high. The methods' agreement is therefore also counted without it. A search with twice the effort and another seed led DFT to a highest saddle or a product over 0.1 eV lower in 8 of 28 repeated cases (by up to 1.19 eV), and to another sort of outcome in 3. On bare oxides alone, it found a lower one in 4 of 7. "], "members": [{"member": "0", "note": "F* + Al(CH₃)₃ → CH₃* + AlF(CH₃)₂. Al goes to a bridging F that isn't bonded to that La atom. The Al–F bond is already made at the path's start, and its forming may have a barrier. In r²SCAN+rVV10 this path's own products lie 0.8 eV above the saddle. Once the gas had left, the ligand moved to another atom.", "r²SCAN+rVV10": 0.07, "HSE06-D3(BJ)": 0.04, "rev-vdW-DF2": 0.31, "RPBE": 1.31, "ωB97M-V": 0.1}, {"member": "1", "note": "F* + Al(CH₃)₃ → CH₃* + AlF(CH₃)₂. Al goes to a bridging F that isn't bonded to that La atom. The Al–F bond is already made at the path's start, and its forming may have a barrier. In r²SCAN+rVV10 this path's own products lie 0.7 eV above the saddle. Once the gas had left, the ligand moved to another atom.", "r²SCAN+rVV10": 0.13, "HSE06-D3(BJ)": 0.11, "rev-vdW-DF2": 0.38, "RPBE": 1.45, "ωB97M-V": 0.17}, {"member": "2", "note": "F* + Al(CH₃)₃ → CH₃* + AlF(CH₃)₂. Al goes to a bridging F that isn't bonded to that La atom. The Al–F bond is already made at the path's start, and its forming may have a barrier. In r²SCAN+rVV10 this path's own products lie 0.7 eV above the saddle. Once the gas had left, the ligand moved to another atom. The forms with several ligands are from one search alone. Its own record lists a doubt.", "r²SCAN+rVV10": 0.17, "HSE06-D3(BJ)": 0.14, "rev-vdW-DF2": 0.41, "RPBE": 1.52, "ωB97M-V": 0.2}], "agreement": {"margin": 0.03, "all methods but RPBE": {"on_each_member's_sign": {"agree": 3, "disagree": 0}, "on_each_pair's_order": {"agree": 2, "disagree": 0, "too_close_to_tell": 1}}, "all methods": {"on_each_member's_sign": {"agree": 3, "disagree": 0}, "on_each_pair's_order": {"agree": 2, "disagree": 0, "too_close_to_tell": 1}}, "HSE06-D3(BJ) against r²SCAN+rVV10": {"on_each_member's_sign": {"agree": 3, "disagree": 0}, "on_each_pair's_order": {"agree": 2, "disagree": 0, "too_close_to_tell": 1}, "mean_difference": -0.0267, "mean_absolute_difference_as_percent_of_the_mean_size": 21.6, "mean_absolute_difference_in_changes_between_members_as_percent_of_their_mean_size": 10.0}, "rev-vdW-DF2 against r²SCAN+rVV10": {"on_each_member's_sign": {"agree": 3, "disagree": 0}, "on_each_pair's_order": {"agree": 2, "disagree": 0, "too_close_to_tell": 1}, "mean_difference": 0.243, "mean_absolute_difference_as_percent_of_the_mean_size": 197.3, "mean_absolute_difference_in_changes_between_members_as_percent_of_their_mean_size": 10.0}, "ωB97M-V against r²SCAN+rVV10": {"on_each_member's_sign": {"agree": 3, "disagree": 0}, "on_each_pair's_order": {"agree": 2, "disagree": 0, "too_close_to_tell": 1}, "mean_difference": 0.0333, "mean_absolute_difference_as_percent_of_the_mean_size": 27.0, "mean_absolute_difference_in_changes_between_members_as_percent_of_their_mean_size": 10.0}, "RPBE against r²SCAN+rVV10": {"on_each_member's_sign": {"agree": 3, "disagree": 0}, "on_each_pair's_order": {"agree": 3, "disagree": 0}, "mean_difference": 1.3, "mean_absolute_difference_as_percent_of_the_mean_size": 1056.8, "mean_absolute_difference_in_changes_between_members_as_percent_of_their_mean_size": 110.0}}}, {"quantity": "the adsorption energy, in eV", "methods_and_checks": ["A model of a step in thermal atomic layer etching. Materials and reagents are varied systematically, so this pair needn't be a known or workable etch. A star marks what is bound to the surface. Each gas is the one written molecule, though some would condense or form dimers, as those of Al and Ga do strongly. Plane-wave PAW DFT on slabs in the DFT code, with no zero-point terms. A learned potential proposed the structures, r²SCAN+rVV10 converged them, and any other method is a single point on those. This sort missed our check against the temperatures at which chlorosilanes begin to exchange Cl for F on fluoride powders, which tests only an order. Over 14 cases, the path's highest point over the free reagent in r²SCAN+rVV10 put 16 of 22 like pairs (73%) in the measured order, where the mark was 75% and chance gives 50%. No other reagent or sort of surface was tested. Si(CH₃)₄, which doesn't react, lay above SiCl₄ on 5 of the 5 fluorides that have both values, where the mark was 5 of 6. No single step's measured barrier was found. RPBE has no dispersion term, so can put a state that dispersion binds, as it does a large adsorbed molecule, far too high. The methods' agreement is therefore also counted without it. A search with twice the effort and another seed led DFT to a highest saddle or a product over 0.1 eV lower in 8 of 28 repeated cases (by up to 1.19 eV), and to another sort of outcome in 3. On bare oxides alone, it found a lower one in 4 of 7. "], "members": [{"member": "0", "note": "F* + Al(CH₃)₃ → CH₃* + AlF(CH₃)₂. The gas is bound as an adduct, by its Al to the surface's F. Once the gas had left, the ligand moved to another atom.", "r²SCAN+rVV10": -1.56, "HSE06-D3(BJ)": -1.6, "rev-vdW-DF2": -1.24, "RPBE": -0.2, "ωB97M-V": -1.55}, {"member": "1", "note": "F* + Al(CH₃)₃ → CH₃* + AlF(CH₃)₂. The gas is bound as an adduct, by its Al to the surface's F. Once the gas had left, the ligand moved to another atom.", "r²SCAN+rVV10": -1.54, "HSE06-D3(BJ)": -1.57, "rev-vdW-DF2": -1.21, "RPBE": -0.11, "ωB97M-V": -1.53}, {"member": "2", "note": "F* + Al(CH₃)₃ → CH₃* + AlF(CH₃)₂. The gas is bound as an adduct, by its Al to the surface's F. Once the gas had left, the ligand moved to another atom. The forms with several ligands are from one search alone. Its own record lists a doubt.", "r²SCAN+rVV10": -1.6, "HSE06-D3(BJ)": -1.64, "rev-vdW-DF2": -1.28, "RPBE": -0.18, "ωB97M-V": -1.58}], "agreement": {"margin": 0.03, "all methods but RPBE": {"on_each_member's_sign": {"agree": 3, "disagree": 0}, "on_each_pair's_order": {"agree": 1, "disagree": 0, "too_close_to_tell": 2}}, "all methods": {"on_each_member's_sign": {"agree": 3, "disagree": 0}, "on_each_pair's_order": {"agree": 1, "disagree": 0, "too_close_to_tell": 2}}, "HSE06-D3(BJ) against r²SCAN+rVV10": {"on_each_member's_sign": {"agree": 3, "disagree": 0}, "on_each_pair's_order": {"agree": 2, "disagree": 0, "too_close_to_tell": 1}, "mean_difference": -0.0367, "mean_absolute_difference_as_percent_of_the_mean_size": 2.3, "mean_absolute_difference_in_changes_between_members_as_percent_of_their_mean_size": 16.7}, "rev-vdW-DF2 against r²SCAN+rVV10": {"on_each_member's_sign": {"agree": 3, "disagree": 0}, "on_each_pair's_order": {"agree": 2, "disagree": 0, "too_close_to_tell": 1}, "mean_difference": 0.323, "mean_absolute_difference_as_percent_of_the_mean_size": 20.6, "mean_absolute_difference_in_changes_between_members_as_percent_of_their_mean_size": 16.7}, "ωB97M-V against r²SCAN+rVV10": {"on_each_member's_sign": {"agree": 3, "disagree": 0}, "on_each_pair's_order": {"agree": 1, "disagree": 0, "too_close_to_tell": 2}, "mean_difference": 0.0133, "mean_absolute_difference_as_percent_of_the_mean_size": 0.9, "mean_absolute_difference_in_changes_between_members_as_percent_of_their_mean_size": 16.7}, "RPBE against r²SCAN+rVV10": {"on_each_member's_sign": {"agree": 3, "disagree": 0}, "on_each_pair's_order": {"agree": 1, "disagree": 0, "too_close_to_tell": 2}, "mean_difference": 1.4, "mean_absolute_difference_as_percent_of_the_mean_size": 89.6, "mean_absolute_difference_in_changes_between_members_as_percent_of_their_mean_size": 116.7}}}, {"quantity": "the reaction energy, in eV", "methods_and_checks": ["A model of a step in thermal atomic layer etching. Materials and reagents are varied systematically, so this pair needn't be a known or workable etch. A star marks what is bound to the surface. Each gas is the one written molecule, though some would condense or form dimers, as those of Al and Ga do strongly. Plane-wave PAW DFT on slabs in the DFT code, with no zero-point terms. A learned potential proposed the structures, r²SCAN+rVV10 converged them, and any other method is a single point on those. This sort missed our check against the temperatures at which chlorosilanes begin to exchange Cl for F on fluoride powders, which tests only an order. Over 14 cases, the path's highest point over the free reagent in r²SCAN+rVV10 put 16 of 22 like pairs (73%) in the measured order, where the mark was 75% and chance gives 50%. No other reagent or sort of surface was tested. Si(CH₃)₄, which doesn't react, lay above SiCl₄ on 5 of the 5 fluorides that have both values, where the mark was 5 of 6. No single step's measured barrier was found. RPBE has no dispersion term, so can put a state that dispersion binds, as it does a large adsorbed molecule, far too high. The methods' agreement is therefore also counted without it. A search with twice the effort and another seed led DFT to a highest saddle or a product over 0.1 eV lower in 8 of 28 repeated cases (by up to 1.19 eV), and to another sort of outcome in 3. On bare oxides alone, it found a lower one in 4 of 7. "], "members": [{"member": "0", "note": "F* + Al(CH₃)₃ → CH₃* + AlF(CH₃)₂. Once the gas had left, the ligand moved to another atom.", "r²SCAN+rVV10": 0.87, "HSE06-D3(BJ)": 0.84, "rev-vdW-DF2": 0.86, "RPBE": 1.03, "ωB97M-V": 0.87}, {"member": "1", "note": "F* + Al(CH₃)₃ → CH₃* + AlF(CH₃)₂. Once the gas had left, the ligand moved to another atom.", "r²SCAN+rVV10": 0.83, "HSE06-D3(BJ)": 0.8, "rev-vdW-DF2": 0.8, "RPBE": 0.96, "ωB97M-V": 0.8}, {"member": "2", "note": "F* + Al(CH₃)₃ → CH₃* + AlF(CH₃)₂. Once the gas had left, the ligand moved to another atom. A first search with the ligand held on the reacting atom put it 0.5 eV higher in r²SCAN+rVV10. The forms with several ligands are from one search alone. Its own record lists a doubt.", "r²SCAN+rVV10": 0.86, "HSE06-D3(BJ)": 0.83, "rev-vdW-DF2": 0.83, "RPBE": 1.0, "ωB97M-V": 0.83}], "agreement": {"margin": 0.03, "all methods but RPBE": {"on_each_member's_sign": {"agree": 3, "disagree": 0}, "on_each_pair's_order": {"agree": 1, "disagree": 0, "too_close_to_tell": 2}}, "all methods": {"on_each_member's_sign": {"agree": 3, "disagree": 0}, "on_each_pair's_order": {"agree": 1, "disagree": 0, "too_close_to_tell": 2}}, "HSE06-D3(BJ) against r²SCAN+rVV10": {"on_each_member's_sign": {"agree": 3, "disagree": 0}, "on_each_pair's_order": {"agree": 1, "disagree": 0, "too_close_to_tell": 2}, "mean_difference": -0.03, "mean_absolute_difference_as_percent_of_the_mean_size": 3.5, "mean_absolute_difference_in_changes_between_members_as_percent_of_their_mean_size": null}, "rev-vdW-DF2 against r²SCAN+rVV10": {"on_each_member's_sign": {"agree": 3, "disagree": 0}, "on_each_pair's_order": {"agree": 1, "disagree": 0, "too_close_to_tell": 2}, "mean_difference": -0.0233, "mean_absolute_difference_as_percent_of_the_mean_size": 2.7, "mean_absolute_difference_in_changes_between_members_as_percent_of_their_mean_size": null}, "ωB97M-V against r²SCAN+rVV10": {"on_each_member's_sign": {"agree": 3, "disagree": 0}, "on_each_pair's_order": {"agree": 1, "disagree": 0, "too_close_to_tell": 2}, "mean_difference": -0.02, "mean_absolute_difference_as_percent_of_the_mean_size": 2.3, "mean_absolute_difference_in_changes_between_members_as_percent_of_their_mean_size": null}, "RPBE against r²SCAN+rVV10": {"on_each_member's_sign": {"agree": 3, "disagree": 0}, "on_each_pair's_order": {"agree": 1, "disagree": 0, "too_close_to_tell": 2}, "mean_difference": 0.143, "mean_absolute_difference_as_percent_of_the_mean_size": 16.8, "mean_absolute_difference_in_changes_between_members_as_percent_of_their_mean_size": null}}}]}